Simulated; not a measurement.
{"formula": "CaScMg", "space_group": "P4/nmm", "property": "a calculation that gave no result", "of": {"calculation": "magnetocrystalline anisotropy", "settings": {"functional": "r2SCAN", "self-consistent": false}}, "method": {"name": "magnetocrystalline anisotropy, for the crystal as relaxed in r²SCAN", "program": "dft"}, "notes": ["The remaining notes are on the crystal's structure and ground state.", "r²SCAN can give a metal moments that are too large, or that the real one lacks, and can choose the wrong order."], "structure": {"origin_choice": 2, "cell": {"a": 3.744, "c": 12.581}, "sites": [["Ca", "2c", 0.25, 0.25, 0.1213], ["Sc", "2c", 0.25, 0.25, 0.428], ["Mg", "2c", 0.25, 0.25, 0.7037]], "relaxed_in": "r²SCAN", "starting_structure": "a calculated one from the Alexandria database"}, "ground_state": {"method": "r²SCAN", "program": "dft", "energy_above_hull_meV_per_atom": 49, "magnetic_order": "antiferromagnetic"}, "notes_on_the_results": {"notes": ["The anisotropy is not settled, since the spins' response to spin–orbit coupling could not be solved."]}, "run_times": {"this_calculation": ["r²SCAN single point with force-theorem magnetic anisotropy, stopped by an error (12 atoms, 98 k-points, spin-polarised): 40 s on 16 vCPUs (AMD EPYC)."]}}